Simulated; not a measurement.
{"formula": "SmFeSi", "space_group": "P4/nmm", "property": "surface energy and work function", "of": {"face": "(0 0 1)", "termination": "Sm, with Si at 0.90 Å beneath it as cut"}, "method": {"name": "r²SCAN on a slab", "program": "our DFT code", "known_error": "In our r²SCAN tests on four faces of Fe and Ni, work functions were 0.25 to 1.0 eV too low, and Fe's mean surface energy matched measurement; other magnets' are untested."}, "notes": ["The slab was started in the crystal's magnetic order, and no other was tried at the face.", "The surface stress is rough: in our test on one face of a metal, it went from 0.8 to 1.9 N/m with the mesh and the thickness.", "The moments are sizes, for each element's outermost atoms, however deep those lie. Each is within a sphere whose radius is about 0.4 of its atom's shortest bond, so a change in that bond at the face changes the value by that alone.", "The cut breaks 23.5 Sm–Sm (3.75 to 3.78 Å) and 11.8 Sm–Si (3.28 Å) bonds per nm², for the two new faces together.", "The slab is bare and stoichiometric. A learned potential (PET-OMat) chose its cut and starting positions, from which r²SCAN relaxed it. A reconstruction may have been missed, and no other thickness was tried.", "The remaining notes are on the crystal's structure and ground state.", "Sm is calculated as trivalent, with its 4f electrons held in the core, so their moment and levels are left out. Its PAW file is pslibrary's, regenerated with an added f projector that was set by agreement with VASP.", "r²SCAN puts the magnetic metals Cr, Fe and Co too low in energy beside many of their compounds, so one that has been made can seem unstable, most of all where that element is among its competing phases.", "r²SCAN can give a metal moments that are too large, or that the real one lacks, and can choose the wrong order."], "caution": "The crystal's structure or ground state is in some doubt; see the notes after the results.", "structure": {"origin_choice": 2, "cell": {"a": 4.124, "c": 6.71}, "sites": [["Sm", "2c", 0.25, 0.25, 0.3228], ["Fe", "2a", 0.75, 0.25, 0], ["Si", "2c", 0.25, 0.25, 0.8117]], "relaxed_in": "r²SCAN", "starting_structure": "a calculated one from the Materials Project", "slab": {"atoms": 24, "thickness_A": 13.4, "surface_cell": {"a": 5.79, "b": 5.87, "gamma": 90.0}}}, "values": {"surface_energy_J_per_m2": 0.7, "work_function_eV": 2.34, "tensile_surface_stress_averaged_over_directions_N_per_m": 1.0, "outer_atoms_move_out_from_slab_middle_A": {"Sm": -0.09}, "moment_within_spheres_of_topmost_atoms_μB": {"Fe": 2.28}, "their_moment_within_spheres_in_the_crystal_μB": {"Fe": 2.41}}, "ground_state": {"method": "r²SCAN", "program": "our DFT code", "energy_above_hull_meV_per_atom": 62, "magnetic_order_without_4f_moments": "antiferromagnetic"}, "notes_on_the_results": {"notes": ["The remaining notes are on the crystal's structure and ground state.", "In its magnetic order, a distortion strains the crystal by up to 0.7%, which is averaged out in the structure that is given."]}, "run_times": {"this_property": ["The learned potential PET-OMat, first guess at the structure, which DFT may not use (12 atoms): 11 s on 4 vCPUs (AMD EPYC).", "The learned potential PET-OMat, screening and relaxations of candidate slabs (at most 96 atoms, 12 faces): 2.5 min on 16 vCPUs (AMD EPYC).", "Our DFT code, r²SCAN relaxation in a fixed cell (24 atoms, 49 k-points, spin-polarised, cell with vacuum, 5 steps): 76 s on 16 vCPUs (Intel Xeon).", "Our DFT code, r²SCAN single point, 2 runs (spin-polarised): 69 s (24 atoms, 100 k-points, cell with vacuum) and 82 s (12 atoms, 10×10×10 k-mesh) on 16 vCPUs (Intel Xeon).", "Together these used 1.7 vCPU-hours."]}}